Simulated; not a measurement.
{"formula": "Cd5Te4S", "space_group": "R3m", "property": "refractive index and optical absorption", "method": {"name": "r²SCAN+rVV10 by independent particles, moved to HSE06's gap, without excitons, local fields, phonons or spin–orbit coupling", "program": "dft", "known_error": "In our tests on 54 crystals with direct gaps over 1.2 eV, it missed the refractive index measured below the gap by 3% on average, while Abbe numbers were about a quarter too high, and absorption near the edge was often only half the measured."}, "notes": ["If p, d or f levels of Te form a band edge, spin–orbit coupling mixes them, which can shrink the spread between polarisations.", "The onsets share the error of HSE06's gap. In our tests on 150 semiconductors to which it gave 1 to 4 eV, HSE06 missed the measured gap by 0.3 eV on average, and was up to about 1 eV too narrow in ionic ones.", "The remaining notes are on the crystal's structure and ground state.", "Without spin–orbit coupling, a narrow gap in r²SCAN+rVV10 of a compound of Sb, Te, Hg or Tl can be too wide as well as too narrow.", "With spin–orbit coupling a gap in r²SCAN+rVV10 is usually too narrow, so it needn't be nearer the real one than the gap without."], "caution": "Some of these results are doubtful; see the notes after them.", "values": {"refractive_index_at_long_wavelengths": 2.64, "electronic_permittivity": 6.97, "refractive_index_at_589_nm": 2.84, "refractive_index_at_589_nm_by_polarisation": {"across c": 2.84, "along c": 2.85}, "birefringence_at_long_wavelengths": 0.03, "birefringence_at_589_nm": 0.006, "abbe_number": null, "onset_of_direct_absorption_at_1_per_μm_eV": 1.22, "onset_above_band_gap_eV": 0.08, "onset_of_direct_absorption_at_10_per_μm_eV": 2.96, "direct_absorption_at_589_nm_per_μm": 3.4, "efficiency_of_an_ideal_solar_cell_0.5_μm_thick_by_direct_absorption_percent": 29.0}, "structure": {"cell": {"a": 4.513, "c": 55.361}, "sites": [["Cd", "3a", 0, 0, 0], ["Cd", "3a", 0, 0, 0.1949], ["Cd", "3a", 0, 0, 0.3898], ["Cd", "3a", 0, 0, 0.5974], ["Cd", "3a", 0, 0, 0.7923], ["Te", "3a", 0, 0, 0.1441], ["Te", "3a", 0, 0, 0.5466], ["Te", "3a", 0, 0, 0.7416], ["Te", "3a", 0, 0, 0.949], ["S", "3a", 0, 0, 0.3441]], "relaxed_in": "r²SCAN+rVV10", "starting_structure": "a calculated one from the Materials Project"}, "ground_state": {"method": "r²SCAN+rVV10", "program": "dft", "energy_above_hull_meV_per_atom": 31, "magnetic_order": "none"}, "notes_on_the_results": {"notes": ["Every transition is moved up by 0.43 eV, which makes the least direct gap 1.13 eV, as in HSE06. That is also its band gap.", "The transition across r²SCAN+rVV10's least direct gap, at Γ, is allowed: its Kane energy 2|p|²/m is 2.97 eV, as a mean over polarisations (4.5 across c and 0.00 along c). That is summed over the 2 transitions within about 0.03 eV of the lowest.", "Some polarisation reaches 1 per μm at 1.17 eV, and at 1.46 eV all of them do, a spread of 0.29 eV. By axis, it is first reached at 1.17 eV across c and 1.46 eV along c.", "Up to 8 eV, the mean ε₂, smoothed, has a peak of 16 at 5.3 eV.", "Light of 589 nm lies above the direct gap, so the index there is the real part of a complex one, which we haven't tested and which can change fast with the wavelength. The mean index rises by 0.1523 from 656 to 486 nm, for an Abbe number of 12.1, which doesn't count, since the crystal absorbs at or near those wavelengths.", "Sunlight (AM1.5G) offers 43.4 mA/cm² above the band gap of 1.13 eV, of which a film 500 nm thick on a mirror, with no reflection at its front, absorbs 37.7. With only the radiative loss of a perfect absorber with that gap, a film's efficiency would be 29.0%.", "Spin–orbit coupling, which is left out, narrows the least direct gap by 0.30 eV, and may move the onsets by as much. The absorption at 589 nm could then be much stronger."]}, "run_times": {"this_property": ["HSE06 single point (10 atoms, 64 k-points): 22 s on 16 vCPUs (AMD EPYC).", "r²SCAN+rVV10 single point with independent-particle optics, 2 runs (10 atoms, 121 k-points): 51 s (1 k-point for the optics, 17 empty bands) and 7.8 min (57 empty bands) on 4 vCPUs (AMD EPYC).", "Together these used 40 vCPU-minutes."]}}